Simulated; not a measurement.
{"material": "amorphous SiO₂/largely crystalline HfO₂ with an oxide layer of 50% Nb and 50% Ti", "family": "dipole layers between amorphous silica and largely crystalline hafnia", "design": {"dopant": "Nb", "codopant": "Ti", "share": 50}, "added_cations_1e14_per_cm2": {"Nb": 3.63, "Ti": 3.63}, "method": "Learned potentials made this structure. NEP89 quenched the two films, and PET-MAD relaxed them, and then, with every mass set to 25 u, melted the middle of the stack at 5000 K, held it at 3200 K for 4.5 ps, cooled it to 1400 K in 9 ps and then to 100 K, and relaxed it. r²SCAN at 500 eV (PAW, Γ point, dipole correction) then relaxed it for up to 12 steps, towards 0.12 eV/Å. Atoms tagged 0 stayed where the potentials put them, and those tagged 2 moved as one body. The undoped stacks' and crystalline oxides' values were calculated beforehand in the DFT code, with the same PAW files. A threshold shift is the vacuum step of a blank, which is the same stack with a layer of HfO₂, less this stack's.", "check_against_measurements": "This method missed its check: for six elements, differences between mean shifts were 0.32 V off, where 0.25 was allowed and predicting no change gives 0.44. That supports a large change's direction, and not its size. The other quantities are unchecked. No measured shift was compared for Nb. Measured with Ti alone, in other stacks: about +0.25 V for 1 nm of its oxide (Maeng et al., Applied Physics Letters 96, 082905, 2010).", "limits": "There is no silicon channel, gate metal or fixed charge, and the layer was put at the interface by hand. The potentials have no explicit long-range electrostatics. PET-MAD's energies favour large dipoles more than r²SCAN's do, so it probably exaggerates differences between layers. The slab's free faces can set its gap. The melt's height is fixed by an assumed volume for each oxide, which the added thickness mostly repeats.", "note": "This is one small glass. Its step scatters from glass to glass by 0.6 to 1.2 V, depending on the layer, so only the mean of many is a prediction. A state's shares are as the DFT code divides it among the atoms, and another division would give other shares.", "zero_of_the_shifts": "The blank only adds HfO₂ to HfO₂, which should shift nothing, yet its vacuum step lies 0.26 ± 0.05 V from that of the stack with no layer, for an unknown cause. So the zero of these shifts is unsure by about that much, and those from the blank were mostly more negative than the measured ones. This layer's mean shift is negative from the blank and positive from the stack with no layer, so the calculation doesn't show which way it moves a threshold.", "threshold_shift_of_all_cells_V": {"mean": -0.101, "standard_error": 0.06, "cells": 127, "mean_from_the_stack_with_no_layer": 0.162}, "r2SCAN": {"vacuum_step_hafnia_less_silica_eV": -1.751, "slab_gap_eV": 3.082, "highest_filled_state_shares": {"O": 0.95, "Si": 0.04, "Hf": 0.0, "Nb": 0.0, "Ti": 0.01}, "lowest_empty_state_shares": {"O": 0.3, "Si": 0.0, "Hf": 0.07, "Nb": 0.63, "Ti": 0.0}, "threshold_shift_V": 0.226, "largest_force_left_eV_per_angstrom": 0.108, "dopants": {"Nb": {"effective_coordination_number": 4.61, "oxygen_bond_angstrom": 1.926, "share_of_its_oxygens_on_Si": 0.25, "share_of_its_oxygens_on_Hf": 0.6}, "Ti": {"effective_coordination_number": 4.3, "oxygen_bond_angstrom": 1.844, "share_of_its_oxygens_on_Si": 0.44, "share_of_its_oxygens_on_Hf": 0.25}}, "Si_O_Si_bridges": 42, "oxygens_on_one_Si": 12, "O_O_bonds": 0}, "structure_from_the_learned_potentials": {"cell_angstrom": [10.5, 10.5, 29.0], "elements": "O Si Si O O O Si O O O O Si O Si Si O Si Si O O O Si Si O O O O O O O O O Si O O O Si Si O O O Si O O O O Si O Si O Si O O O O Si O O Si Si O O Si Si O O Si O Si O O O Hf O O Hf O O Hf O O O Hf Hf Hf O O Hf O O Hf O O Hf O O O Hf O O O O O O Hf Hf O O O O O O O O O O O Hf Hf O O O O O O Hf Hf O O Hf O O Hf Hf Hf O O O O Hf O Hf Hf Hf O O O O O O O O Nb O Ti Ti O O O O Ti Nb Nb O O Nb Ti O O O", "tags": "11011110011110101111101110110111100101000000001100000110011111001001000012212211222112212211122211111112211121121222122111212212221122222111122111111111111111111111111111", "positions_angstrom": [[1.61, 2.356, 9.055], [2.174, 8.41, 9.116], [0.545, 3.571, 8.632], [6.924, 9.265, 14.749], [10.5, 4.446, 9.881], [9.875, 7.817, 13.765], [5.684, 1.211, 12.591], [4.433, 6.752, 5.045], [5.133, 9.379, 5.541], [8.368, 9.534, 10.176], [4.86, 5.5, 9.269], [10.006, 4.349, 11.46], [3.342, 0.234, 14.601], [8.955, 9.348, 6.682], [4.826, 10.181, 9.082], [5.259, 4.156, 5.101], [0.693, 8.704, 13.977], [7.331, 8.318, 10.092], [9.911, 0.254, 17.682], [6.552, 2.038, 11.513], [9.487, 5.73, 12.131], [8.358, 6.497, 7.935], [10.333, 0.308, 16.081], [7.448, 6.851, 13.712], [4.264, 1.159, 9.657], [4.256, 7.725, 7.482], [8.272, 7.044, 9.497], [2.603, 2.952, 14.376], [6.817, 6.023, 7.859], [7.533, 3.886, 16.691], [6.903, 7.815, 11.522], [5.962, 9.063, 9.494], [7.616, 2.714, 10.524], [9.848, 2.943, 7.658], [9.446, 10.3, 7.896], [5.325, 6.233, 18.232], [4.066, 5.213, 5.479], [2.824, 1.844, 10.075], [5.896, 3.523, 7.511], [5.955, 1.586, 5.586], [10.474, 4.151, 5.368], [6.244, 3.152, 5.965], [1.408, 8.662, 7.719], [2.59, 8.597, 5.478], [10.284, 9.016, 5.756], [8.441, 7.936, 7.255], [8.98, 6.466, 13.524], [10.345, 0.505, 10.403], [6.064, 0.06, 6.199], [7.864, 3.404, 5.779], [1.165, 8.214, 6.185], [2.559, 4.74, 5.031], [1.379, 4.453, 7.535], [8.152, 1.588, 9.474], [2.204, 0.775, 11.151], [1.242, 4.994, 5.983], [0.971, 6.608, 6.014], [2.605, 6.828, 9.161], [0.997, 10.193, 11.205], [9.079, 0.25, 9.429], [5.779, 10.133, 12.387], [7.016, 4.008, 9.736], [9.262, 3.897, 6.443], [3.867, 6.323, 8.272], [3.416, 9.416, 9.174], [5.434, 0.229, 7.699], [4.122, 8.143, 5.884], [1.274, 8.793, 10.402], [6.134, 4.733, 8.573], [9.126, 5.378, 7.085], [7.634, 10.082, 6.042], [3.843, 5.244, 7.078], [3.748, 2.293, 18.669], [5.538, 7.633, 22.152], [5.536, 10.356, 21.958], [0.494, 2.306, 18.241], [9.037, 7.632, 22.15], [7.289, 5.147, 23.913], [3.748, 7.664, 18.345], [7.002, 3.574, 19.962], [9.04, 10.356, 21.959], [0.286, 2.706, 23.963], [9.037, 3.854, 23.54], [8.945, 4.221, 20.045], [7.069, 2.45, 18.086], [3.786, 5.147, 23.913], [9.035, 2.382, 22.15], [5.737, 5.099, 16.468], [3.786, 7.955, 23.965], [7.287, 2.705, 23.969], [9.245, 10.304, 19.663], [9.187, 0.58, 15.01], [0.275, 8.996, 20.186], [9.038, 9.103, 23.542], [0.288, 7.955, 23.965], [0.288, 10.398, 23.916], [5.492, 1.249, 18.638], [2.088, 4.903, 19.786], [2.17, 3.508, 18.208], [1.722, 8.747, 18.235], [7.046, 6.319, 20.317], [8.956, 2.425, 18.871], [3.723, 8.974, 19.869], [0.286, 5.148, 23.913], [2.038, 3.853, 23.54], [7.326, 7.207, 18.501], [7.227, 0.879, 16.869], [7.354, 6.405, 16.629], [7.287, 10.396, 23.916], [3.716, 0.98, 20.357], [3.777, 9.13, 16.885], [9.039, 5.107, 21.956], [3.796, 6.28, 20.304], [2.038, 10.356, 21.959], [5.538, 5.107, 21.957], [5.538, 2.382, 22.153], [7.392, 0.447, 20.218], [5.538, 3.854, 23.54], [7.287, 6.518, 22.44], [1.034, 1.386, 16.22], [5.098, 3.761, 15.136], [0.413, 6.324, 20.24], [2.038, 2.381, 22.151], [0.384, 3.706, 19.918], [3.787, 2.706, 23.966], [3.787, 1.267, 22.441], [5.415, 4.937, 19.882], [7.288, 7.955, 23.967], [2.036, 5.107, 21.957], [2.038, 9.103, 23.541], [2.202, 0.89, 18.348], [5.995, 8.691, 18.706], [0.286, 6.517, 22.439], [5.538, 9.103, 23.542], [0.286, 1.267, 22.44], [2.037, 7.633, 22.149], [3.787, 10.397, 23.917], [2.14, 6.351, 18.349], [3.79, 3.714, 20.157], [1.998, 10.092, 19.888], [10.249, 6.772, 17.067], [7.286, 1.267, 22.442], [3.787, 6.518, 22.439], [5.475, 10.221, 19.867], [8.915, 8.41, 18.774], [10.254, 3.782, 16.971], [8.752, 5.503, 18.607], [4.286, 2.073, 12.809], [5.276, 3.732, 17.992], [3.231, 5.297, 13.022], [3.157, 3.246, 10.825], [1.975, 7.747, 14.15], [9.154, 5.172, 16.569], [9.366, 5.394, 14.716], [3.486, 6.74, 14.211], [7.357, 0.407, 15.18], [4.182, 6.308, 15.825], [4.708, 7.706, 13.422], [3.881, 1.641, 16.587], [0.725, 9.53, 15.461], [6.358, 8.372, 13.166], [2.764, 0.067, 16.248], [0.363, 7.496, 18.707], [0.753, 9.785, 12.759], [0.806, 3.814, 12.298], [2.661, 3.609, 12.632], [4.265, 2.242, 14.788], [6.186, 1.478, 14.175], [8.83, 3.247, 11.464], [0.34, 1.033, 20.192]]}, "structure_after_r2SCAN": {"cell_angstrom": [10.5, 10.5, 29.0], "elements": "O Si Si O O O Si O O O O Si O Si Si O Si Si O O O Si Si O O O O O O O O O Si O O O Si Si O O O Si O O O O Si O Si O Si O O O O Si O O Si Si O O Si Si O O Si O Si O O O Hf O O Hf O O Hf O O O Hf Hf Hf O O Hf O O Hf O O Hf O O O Hf O O O O O O Hf Hf O O O O O O O O O O O Hf Hf O O O O O O Hf Hf O O Hf O O Hf Hf Hf O O O O Hf O Hf Hf Hf O O O O O O O O Nb O Ti Ti O O O O Ti Nb Nb O O Nb Ti O O O", "tags": "11011110011110101111101110110111100101000000001100000110011111001001000012212211222112212211122211111112211121121222122111212212221122222111122111111111111111111111111111", "positions_angstrom": [[1.6, 2.346, 9.055], [2.174, 8.401, 9.111], [0.545, 3.571, 8.632], [6.94, 9.235, 14.725], [10.504, 4.454, 9.874], [9.88, 7.768, 13.771], [5.706, 1.193, 12.573], [4.433, 6.752, 5.045], [5.133, 9.379, 5.541], [8.36, 9.522, 10.179], [4.863, 5.501, 9.269], [10.028, 4.334, 11.452], [3.388, 0.135, 14.574], [8.955, 9.348, 6.682], [4.827, 10.167, 9.075], [5.259, 4.156, 5.101], [0.708, 8.641, 13.942], [7.329, 8.303, 10.074], [9.907, 0.126, 17.641], [6.566, 2.05, 11.515], [9.506, 5.707, 12.133], [8.358, 6.497, 7.935], [10.335, 0.216, 16.046], [7.456, 6.829, 13.687], [4.256, 1.138, 9.658], [4.256, 7.725, 7.482], [8.285, 7.036, 9.495], [2.586, 2.859, 14.338], [6.817, 6.023, 7.859], [7.472, 3.764, 16.677], [6.86, 7.776, 11.486], [5.97, 9.05, 9.468], [7.63, 2.716, 10.516], [9.848, 2.943, 7.658], [9.446, 10.3, 7.896], [5.265, 6.102, 18.233], [4.066, 5.213, 5.479], [2.821, 1.834, 10.065], [5.896, 3.523, 7.511], [5.955, 1.586, 5.586], [10.474, 4.151, 5.368], [6.244, 3.152, 5.965], [1.408, 8.662, 7.719], [2.59, 8.597, 5.478], [10.284, 9.016, 5.756], [8.441, 7.936, 7.255], [8.985, 6.42, 13.526], [10.335, 0.489, 10.416], [6.064, 0.06, 6.199], [7.864, 3.404, 5.779], [1.165, 8.214, 6.185], [2.559, 4.74, 5.031], [1.379, 4.453, 7.535], [8.155, 1.58, 9.472], [2.193, 0.787, 11.162], [1.242, 4.994, 5.983], [0.971, 6.608, 6.014], [2.601, 6.819, 9.159], [1.001, 10.185, 11.201], [9.075, 0.239, 9.431], [5.82, 10.117, 12.36], [7.032, 4.008, 9.727], [9.262, 3.897, 6.443], [3.867, 6.323, 8.272], [3.422, 9.398, 9.182], [5.434, 0.229, 7.699], [4.122, 8.143, 5.884], [1.277, 8.793, 10.395], [6.134, 4.733, 8.573], [9.126, 5.378, 7.085], [7.634, 10.082, 6.042], [3.843, 5.244, 7.078], [3.696, 2.166, 18.654], [5.456, 7.452, 22.139], [5.455, 10.175, 21.946], [0.439, 2.177, 18.223], [8.955, 7.451, 22.138], [7.207, 4.965, 23.9], [3.682, 7.54, 18.327], [6.931, 3.417, 19.944], [8.958, 10.175, 21.946], [0.205, 2.525, 23.95], [8.956, 3.672, 23.527], [8.871, 4.058, 20.03], [7.003, 2.318, 18.062], [3.705, 4.966, 23.901], [8.954, 2.201, 22.138], [5.674, 5.004, 16.463], [3.705, 7.774, 23.953], [7.205, 2.524, 23.956], [9.165, 10.186, 19.629], [9.206, 0.525, 14.968], [0.197, 8.854, 20.159], [8.957, 8.922, 23.529], [0.206, 7.774, 23.952], [0.206, 10.216, 23.903], [5.432, 1.105, 18.616], [2.018, 4.755, 19.776], [2.111, 3.379, 18.201], [1.662, 8.603, 18.23], [6.971, 6.174, 20.312], [8.886, 2.242, 18.865], [3.648, 8.829, 19.858], [0.204, 4.966, 23.901], [1.956, 3.672, 23.527], [7.262, 7.073, 18.503], [7.224, 0.742, 16.864], [7.295, 6.291, 16.623], [7.205, 10.214, 23.903], [3.644, 0.828, 20.34], [3.718, 9.04, 16.893], [8.957, 4.925, 21.943], [3.722, 6.123, 20.295], [1.956, 10.174, 21.946], [5.456, 4.926, 21.945], [5.456, 2.201, 22.14], [7.314, 0.295, 20.217], [5.456, 3.672, 23.528], [7.205, 6.337, 22.427], [1.03, 1.3, 16.189], [5.064, 3.704, 15.1], [0.326, 6.166, 20.228], [1.956, 2.2, 22.138], [0.312, 3.552, 19.898], [3.706, 2.525, 23.954], [3.705, 1.085, 22.429], [5.346, 4.792, 19.869], [7.206, 7.773, 23.955], [1.955, 4.925, 21.944], [1.956, 8.921, 23.528], [2.161, 0.762, 18.317], [5.917, 8.548, 18.704], [0.205, 6.336, 22.426], [5.456, 8.922, 23.529], [0.204, 1.086, 22.428], [1.955, 7.452, 22.136], [3.706, 10.216, 23.904], [2.064, 6.219, 18.356], [3.727, 3.566, 20.151], [1.932, 9.96, 19.859], [10.146, 6.657, 17.084], [7.205, 1.086, 22.429], [3.705, 6.337, 22.427], [5.4, 10.078, 19.851], [8.823, 8.306, 18.776], [10.183, 3.656, 16.972], [8.662, 5.35, 18.604], [4.288, 2.022, 12.78], [5.214, 3.607, 17.976], [3.316, 5.225, 13.008], [3.181, 3.243, 10.791], [1.983, 7.672, 14.088], [9.084, 5.051, 16.561], [9.32, 5.326, 14.715], [3.504, 6.678, 14.191], [7.376, 0.368, 15.149], [4.139, 6.25, 15.832], [4.722, 7.673, 13.434], [3.849, 1.575, 16.559], [0.745, 9.448, 15.431], [6.371, 8.337, 13.141], [2.753, -0.015, 16.204], [0.299, 7.369, 18.718], [0.756, 9.749, 12.751], [0.834, 3.803, 12.279], [2.685, 3.558, 12.604], [4.247, 2.173, 14.766], [6.185, 1.451, 14.165], [8.854, 3.23, 11.452], [0.279, 0.879, 20.178]]}, "run_times": ["melt and quench of 2 cells with the learned potential PET-MAD, 64 runs (170 atoms): 3,146 to 6,176 s each on 4 vCPUs (AMD EPYC, Intel Xeon).", "r²SCAN relaxation, 128 runs (170 atoms): 121 to 944 s each on 16 vCPUs (AMD EPYC, Intel Xeon).", "HSE06 single point, 4 runs (170 atoms): 525 to 1,645 s each on 16 vCPUs (AMD EPYC, Intel Xeon)."]}